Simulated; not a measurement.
{"material": "amorphous In₆₅Al₃₅ oxide", "family": "amorphous oxide semiconductors", "design": {"base": "In", "second": "Al", "second_percent": 35, "third": null, "third_percent": 0, "fourth": null, "fourth_percent": 0}, "nominal_atomic_percent": {"Al": 14.0, "In": 26.0, "O": 60.0}, "method": "One cell of this glass, which learned potentials quenched from the melt and DFT then relaxed. One cell's values scatter about the glass's. Springs kept the hot anions from pairing. So fast a quench leaves more disorder than a real glass has, and the composition may really crystallise or unmix. VASP then calculated the cells in r²SCAN+rVV10 at one k-point, without spin. A cell counts as relaxed if no force is over 0.15 eV/Å. A learned potential proposes how the ions follow a strain or a field, and directions in which it slides are pinned. That can leave one cell's modulus a fifth too high. The moduli are Voigt's averages, an upper bound. Neighbours are counted within 1.32 times the cation's usual distance to its three nearest anions, and their means are over the cations. The mean bond length averages each kind of bond's median. The formation energy is from the elements' crystals and molecules, whose runs had their own cutoff and k-meshes, with no correction. The electrons' responses are plain r²SCAN's. The spectrum is of independent electrons on a finer mesh, with the empty bands raised by HSE06's shift. Tauc's line is fitted where α is 30,000 to 200,000 per cm, and no gap is given where it ends well below the cells' lowest transitions. The index is at 633 nm, from ε∞ in a finite field, with that spectrum's dispersion.", "check_against_measurements": {"summary": "Against measurements on dense films and bulk glasses of oxides and oxynitrides, this method's mean error, and its root-mean-square error in a change, were: density 1% low and 5% (45 cases); Young's modulus 18% low and 21% (29 cases); index 1% high and 3% (34 cases); dielectric constant κ 3% low and 37% (76 cases); Tauc gap 13% low and 23% (31 cases, and 1 with no value). Over amorphous materials of all sorts, they were 1% high and 2% for 50 bond lengths, and 1% high and 13% for 53 coordination numbers. No formation energy or thermal conductivity was compared.", "properties": {"density": {"bar": "met", "least_change_taken_as_resolved": "12%"}, "Young's modulus": {"bar": "missed, with an error in a change of 21% (23% among films), against a bar of 11% and 64% for predicting no change", "least_change_taken_as_resolved": "26%"}, "refractive index": {"bar": "missed, with an error in a change of 4.1% among films, against a bar of 3.5% and 19% for predicting no change", "least_change_taken_as_resolved": "7%"}, "dielectric constant κ": {"bar": "missed, with an error in a change of 37% (45% among films), against a bar of 15% and 90% for predicting no change", "least_change_taken_as_resolved": "57%"}, "mean bond length": {"bar": "missed, with an error in a change of 2.7% among films, against a bar of 2% and 22% for predicting no change", "least_change_taken_as_resolved": "4%"}, "mean coordination number": {"bar": "missed, with an error in a change of 13% (15% among films), against a bar of 10% and 69% for predicting no change", "least_change_taken_as_resolved": "17%"}}}, "atoms_in_the_cell": {"Al": 14, "In": 26, "O": 60}, "density_g_per_cm3": 5.804, "youngs_modulus_gpa": 115.388, "mean_coordination": 5.225, "mean_bond_length_angstrom": 2.044, "formation_energy_ev_per_atom": -2.286, "static_dielectric_constant": 13.706, "refractive_index": 1.971, "bulk_modulus_gpa": 115.259, "shear_modulus_gpa": 43.276, "electronic_dielectric_constant": 3.725, "hse06_gap_between_levels_at_gamma_ev": 2.651, "failures": [], "structure_from_the_learned_potential": {"cubic_cell_side_angstrom": 10.752, "positions_angstrom": {"Al": [[8.777, 8.574, 2.133], [6.824, 9.277, 9.953], [7.787, 7.836, 7.37], [10.649, 10.595, 2.59], [9.289, 3.756, 9.409], [4.272, 3.003, 6.105], [10.034, 1.175, 10.674], [6.071, 6.411, 9.265], [0.747, 4.754, 4.155], [8.626, 0.185, 8.077], [5.387, 6.126, 5.988], [2.139, 7.419, 5.607], [1.582, 1.891, 5.401], [9.262, 4.183, 1.601]], "In": [[5.981, 8.781, 4.384], [10.599, 9.876, 5.384], [9.177, 7.032, 10.283], [3.675, 6.247, 3.166], [3.195, 5.424, 7.647], [1.589, 2.827, 2.146], [8.085, 0.843, 3.326], [0.734, 9.111, 8.469], [0.972, 7.711, 2.405], [6.248, 3.462, 3.549], [4.383, 4.364, 0.355], [10.473, 5.933, 7.014], [1.344, 2.551, 8.254], [4.427, 8.922, 7.414], [6.914, 3.937, 7.563], [3.113, 10.155, 3.759], [6.447, 6.495, 1.774], [3.596, 8.045, 10.555], [4.934, 0.549, 1.51], [9.239, 2.853, 5.877], [8.296, 6.06, 4.485], [1.363, 5.561, 10.325], [7.156, 1.947, 0.055], [1.987, 0.169, 0.412], [6.081, 0.738, 6.097], [4.495, 1.126, 9.151]], "O": [[1.67, 3.196, 4.237], [1.345, 4.705, 8.331], [7.896, 5.008, 2.511], [5.297, 2.591, 7.503], [7.569, 3.465, 9.439], [10.101, 0.752, 4.043], [4.939, 4.622, 2.438], [2.773, 8.773, 8.697], [2.568, 8.039, 4.027], [10.083, 10.301, 7.338], [7.627, 8.243, 0.499], [9.224, 4.275, 7.66], [7.994, 2.676, 4.305], [5.055, 2.416, 10.707], [5.338, 6.746, 4.275], [6.29, 0.016, 10.67], [6.172, 5.473, 10.72], [2.78, 2.322, 6.633], [1.72, 0.21, 5.005], [4.129, 4.719, 5.859], [8.963, 7.243, 6.195], [0.25, 2.157, 6.505], [6.257, 7.777, 6.487], [6.831, 4.952, 5.585], [3.824, 10.147, 0.065], [0.35, 1.233, 1.413], [10.183, 8.862, 3.526], [1.403, 5.806, 5.7], [4.497, 7.168, 1.493], [5.118, 2.181, 4.822], [5.504, 5.559, 7.832], [1.463, 9.778, 2.207], [10.704, 7.117, 8.85], [7.594, 7.716, 3.209], [7.323, 10.336, 4.819], [3.665, 7.146, 6.509], [2.525, 1.462, 9.485], [0.269, 10.407, 10.092], [10.651, 4.091, 2.606], [5.514, 10.61, 7.958], [7.844, 9.309, 8.414], [1.71, 7.381, 0.464], [8.614, 0.763, 9.714], [9.85, 7.34, 1.468], [6.534, 1.753, 2.198], [5.513, 8.103, 9.418], [4.524, 9.919, 5.534], [7.943, 1.466, 7.007], [9.911, 4.829, 5.058], [8.934, 2.581, 0.926], [1.691, 5.793, 3.036], [3.046, 1.244, 2.184], [4.922, 9.742, 2.848], [8.996, 10.332, 1.817], [3.538, 5.851, 9.681], [0.995, 8.428, 6.414], [9.752, 4.978, 10.681], [7.76, 6.668, 8.733], [10.549, 2.55, 9.603], [2.325, 4.024, 0.632]]}}, "structure_relaxed_by_dft": {"cubic_cell_side_angstrom": 10.734, "positions_angstrom": {"Al": [[8.776, 8.567, 2.142], [6.812, 9.271, 9.935], [7.787, 7.829, 7.353], [10.644, 10.593, 2.591], [9.281, 3.766, 9.37], [4.251, 2.998, 6.085], [10.002, 1.179, 10.675], [6.075, 6.395, 9.245], [0.751, 4.745, 4.143], [8.603, 0.198, 8.063], [5.389, 6.116, 5.985], [2.146, 7.409, 5.607], [1.571, 1.866, 5.393], [9.239, 4.163, 1.605]], "In": [[5.984, 8.767, 4.383], [10.551, 9.84, 5.381], [9.161, 7.017, 10.273], [3.673, 6.219, 3.186], [3.195, 5.4, 7.636], [1.603, 2.823, 2.151], [8.072, 0.857, 3.297], [0.73, 9.099, 8.465], [0.983, 7.693, 2.398], [6.229, 3.466, 3.537], [4.367, 4.37, 0.363], [10.467, 5.939, 6.992], [1.33, 2.543, 8.243], [4.429, 8.911, 7.408], [6.905, 3.917, 7.548], [3.115, 10.129, 3.752], [6.442, 6.522, 1.765], [3.587, 8.018, 10.528], [4.923, 0.537, 1.5], [9.231, 2.857, 5.844], [8.278, 6.056, 4.469], [1.347, 5.547, 10.314], [7.135, 1.957, 0.058], [1.985, 0.163, 0.406], [6.08, 0.739, 6.075], [4.492, 1.155, 9.109]], "O": [[1.673, 3.185, 4.244], [1.329, 4.697, 8.311], [7.87, 5.0, 2.501], [5.267, 2.606, 7.498], [7.562, 3.474, 9.43], [10.079, 0.763, 4.04], [4.892, 4.59, 2.442], [2.767, 8.757, 8.674], [2.577, 8.017, 4.024], [10.064, 10.291, 7.332], [7.612, 8.234, 0.499], [9.215, 4.275, 7.63], [7.964, 2.674, 4.3], [5.035, 2.433, 10.675], [5.356, 6.722, 4.265], [6.272, 0.027, 10.643], [6.165, 5.476, 10.711], [2.774, 2.29, 6.627], [1.701, 0.183, 4.998], [4.123, 4.713, 5.833], [8.961, 7.258, 6.168], [0.242, 2.143, 6.497], [6.254, 7.765, 6.477], [6.835, 4.945, 5.588], [3.817, 10.112, 0.071], [0.362, 1.236, 1.412], [10.164, 8.844, 3.521], [1.415, 5.792, 5.671], [4.469, 7.134, 1.491], [5.109, 2.176, 4.813], [5.494, 5.544, 7.821], [1.464, 9.758, 2.209], [10.68, 7.105, 8.84], [7.586, 7.717, 3.206], [7.337, 10.321, 4.807], [3.673, 7.127, 6.504], [2.512, 1.436, 9.453], [0.253, 10.384, 10.084], [10.631, 4.071, 2.607], [5.519, 10.6, 7.94], [7.832, 9.297, 8.396], [1.691, 7.377, 0.451], [8.59, 0.762, 9.702], [9.831, 7.314, 1.476], [6.507, 1.76, 2.193], [5.512, 8.085, 9.397], [4.519, 9.908, 5.52], [7.922, 1.495, 7.005], [9.899, 4.839, 5.04], [8.915, 2.544, 0.965], [1.689, 5.771, 3.012], [3.05, 1.237, 2.202], [4.934, 9.707, 2.837], [8.998, 10.317, 1.802], [3.519, 5.843, 9.665], [0.978, 8.391, 6.416], [9.731, 4.959, 10.671], [7.762, 6.652, 8.708], [10.518, 2.548, 9.593], [2.31, 4.007, 0.617]]}}, "run_times": ["melt and quench on the learned potential PET-MAD-S 1.6 (with VASP's single points, to correct its pressure), 6 runs (100 atoms): 2,156 to 4,831 s each on 16 vCPUs (AMD EPYC, Intel Xeon).", "r²SCAN+rVV10 relaxation in VASP, 6 runs (100 atoms): 606 to 3,356 s each on 16 vCPUs (AMD EPYC).", "r²SCAN response to a field in VASP, 4 runs (100 atoms): 845 to 2,008 s each on 16 vCPUs (AMD EPYC, Intel Xeon).", "r²SCAN+rVV10 force constants in VASP, 4 runs (100 atoms): 677 to 1,223 s each on 16 vCPUs (AMD EPYC).", "r²SCAN+rVV10 elastic constants in VASP, 6 runs (100 atoms): 1,008 to 1,517 s each on 16 vCPUs (AMD EPYC, Intel Xeon).", "HSE06 levels in VASP, 4 runs (100 atoms): 142 to 297 s each on 16 vCPUs (AMD EPYC, Intel Xeon).", "r²SCAN optical spectrum in VASP, 4 runs (100 atoms): 1,042 to 1,911 s each on 16 vCPUs (AMD EPYC)."]}